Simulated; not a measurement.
{"formula": "YCrF6", "space_group": "Fm-3m", "property": "infrared spectrum", "method": {"name": "r²SCAN+U (U = 1 eV on Cr), from the harmonic vibrations at Γ and the Born charges, with those charges from Berry phases, and with the electronic permittivity in HSE06", "program": "dft", "known_error": "In our tests of r²SCAN on 200 measured infrared and Raman lines of 41 crystals, half of the frequencies were within 1.6% and nine in ten within 7%, soft ones worst, but no intensity was compared with a measurement; none of those tests was on a magnet."}, "notes": ["In our tests HSE06's electronic permittivity was 5% below the measured one in MnO, and 7 to 25% below PBEsol+U's in four oxides.", "By symmetry, the optical modes are A1g + Eg + T2g, seen in Raman spectra alone; 3T1u, seen in infrared spectra alone; and T1g + T2u, seen in neither.", "Only a few kinds of bond are examined in naming a mode's motion, so it may also stretch others.", "The magnetic order has less symmetry than the atoms, and the modes are averaged over its domains, so any splitting that it causes is left out.", "The lines are at their harmonic, transverse frequencies, and a negative one is imaginary. Stability away from Γ wasn't calculated. Intensities are areas, averaged over directions and for a mole of the formula as it's written. A relative one has the largest as 100, and is null where symmetry forbids the line. Only the main shares of the kinetic energy are given.", "The remaining notes are on the crystal's structure and ground state.", "In our tests on five chlorides and bromides, the gap in r²SCAN with a U was up to 1.5 eV too narrow. We have tested no fluoride, whose gap may be several eV too narrow.", "r²SCAN+U can choose the wrong magnetic order, or give one to a crystal that really has none."], "caution": "Some of these results are doubtful; see the notes after them.", "values": {"infrared_active_lines": 3, "strongest_line_cm-1": null, "as_calculated_for_the_unstable_structure": {"strongest_line_cm-1": 520, "its_intensity_km_per_mol": 2654, "total_intensity_km_per_mol": 3259, "highest_polar_longitudinal_frequency_cm-1": 670, "lines": [{"frequency_cm-1": -29, "symmetry": "T1g", "relative_intensity": null, "raman_active": false, "kinetic_energy": "F 100%", "motion": "turns CrF₆ groups"}, {"frequency_cm-1": 172, "symmetry": "T2u", "relative_intensity": null, "raman_active": false, "kinetic_energy": "F 100%", "motion": "bends CrF₆ groups"}, {"frequency_cm-1": 201, "symmetry": "T1u", "relative_intensity": 21, "raman_active": false, "kinetic_energy": "F 58%, Y 42%"}, {"frequency_cm-1": 243, "symmetry": "T2g", "relative_intensity": null, "raman_active": true, "kinetic_energy": "F 100%", "motion": "bends CrF₆ groups"}, {"frequency_cm-1": 347, "symmetry": "T1u", "relative_intensity": 1, "raman_active": false, "kinetic_energy": "Cr 48%, F 29%, Y 23%", "motion": "bends CrF₆ groups"}, {"frequency_cm-1": 512, "symmetry": "Eg", "relative_intensity": null, "raman_active": true, "kinetic_energy": "F 100%", "motion": "stretches Cr–F antisymmetrically"}, {"frequency_cm-1": 520, "symmetry": "T1u", "relative_intensity": 100, "raman_active": false, "kinetic_energy": "F 68%, Cr 31%", "motion": "stretches Cr–F antisymmetrically"}, {"frequency_cm-1": 650, "symmetry": "A1g", "relative_intensity": null, "raman_active": true, "kinetic_energy": "F 100%", "motion": "stretches Cr–F symmetrically"}]}}, "structure": {"cell": {"a": 8.153}, "sites": [["Y", "4a", 0, 0, 0], ["Cr", "4b", 0.5, 0.5, 0.5], ["F", "24e", 0.266, 0, 0]], "relaxed_in": "r²SCAN+U (U = 1 eV on Cr)", "starting_structure": "a calculated one, made by putting other elements into a structure from the Materials Project or the Crystallography Open Database and relaxing it with the learned potential PET-OMat"}, "ground_state": {"method": "r²SCAN+U", "program": "dft", "energy_above_hull_meV_per_atom": 47, "magnetic_order": "antiferromagnetic"}, "notes_on_the_results": {"notes": ["No line or strength counts as a value, since the structure is unstable.", "The Born charges, as means over directions and each element's atoms, are 3.95 for Y, 3.35 for Cr and −1.22 for F. A line's dipole needn't follow from the mean Born charges, since their principal values run from −2.49 to −0.58 for F. A flat surface's strongest phonon polariton, at which the permittivity is −1, lies at 622 cm⁻¹.", "An imaginary frequency means that in r²SCAN+U the crystal would distort along that vibration. Moving the atoms along the vibration at 29i cm⁻¹ would lower the space group to I4/m, R-3 or C2/m, or further, depending on how its components are combined."]}, "run_times": {"this_property": ["r²SCAN+U finite-difference Γ-point phonons with their ground state (16 atoms, 36 k-points, spin-polarised): 2.1 min on 16 vCPUs (Intel Xeon).", "r²SCAN+U single point with Berry-phase polarisation, 10 runs (16 atoms, 48 k-points, spin-polarised): 28 to 52 s each on 4 vCPUs (Intel Xeon), summing to 7.0 min.", "r²SCAN+U single point with Berry-phase polarisation (16 atoms, 48 k-points, spin-polarised): 11 s on 16 vCPUs (Intel Xeon).", "HSE06 single point (16 atoms, 8 k-points, spin-polarised): 14 s on 16 vCPUs (Intel Xeon).", "HSE06 DFPT permittivity and Born charges with their ground state (16 atoms, 8 k-points, spin-polarised): 2.3 min on 16 vCPUs (Intel Xeon).", "Together these used 1.7 vCPU-hours."]}}